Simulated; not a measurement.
{"formula": "LiSrBi", "space_group": "Pnma", "property": "refractive index and optical absorption", "method": {"name": "r²SCAN+rVV10 by independent particles, moved to HSE06's gap, without excitons, local fields, phonons or spin–orbit coupling", "program": "dft", "known_error": "In our test on PbTe, whose gap spin–orbit coupling nearly closes, this method falsely made it a solar cell of 28% efficiency."}, "notes": ["If p, d or f levels of Bi form a band edge, spin–orbit coupling mixes them, which can brighten a weak or forbidden transition, though not one that parity forbids, and can shrink the spread between polarisations.", "The onsets share the error of HSE06's gap. In our tests on 56 compounds of Tl, Pb or Bi, HSE06 without spin–orbit coupling missed the measured gap by 0.5 eV on average, and was usually too wide.", "The remaining notes are on the crystal's structure and ground state.", "The ground state's two gaps alone don't show whether spin–orbit coupling has inverted the bands.", "Without spin–orbit coupling, the gap in r²SCAN+rVV10 of a compound of Pb, Bi or Po can be far wider than the real one, as it is in PbTe and Bi₂Te₃.", "With spin–orbit coupling a gap in r²SCAN+rVV10 is usually too narrow, unless the bands are inverted, so it needn't be nearer the real one than the gap without."], "caution": "Some of these results are doubtful; see the notes after them.", "values": {"refractive_index_at_long_wavelengths": 3.15, "electronic_permittivity": 9.94, "refractive_index_at_589_nm": 4.07, "refractive_index_at_589_nm_by_polarisation": {"along a": 3.89, "along b": 4.15, "along c": 4.18}, "birefringence_at_long_wavelengths": 0.055, "birefringence_at_589_nm": 0.291, "abbe_number": null, "onset_of_direct_absorption_at_1_per_μm_eV": 1.5, "onset_above_band_gap_eV": 0.45, "onset_of_direct_absorption_at_10_per_μm_eV": 2.1, "direct_absorption_at_589_nm_per_μm": 10, "efficiency_of_an_ideal_solar_cell_0.5_μm_thick_by_direct_absorption_percent": 21.4}, "structure": {"cell": {"a": 8.148, "b": 4.894, "c": 8.594}, "sites": [["Li", "4c", 0.1589, 0.25, 0.0753], ["Sr", "4c", 0.0038, 0.25, 0.7077], ["Bi", "4c", 0.276, 0.25, 0.4062]], "relaxed_in": "r²SCAN+rVV10", "starting_structure": "a calculated one from the Materials Project"}, "ground_state": {"method": "r²SCAN+rVV10", "program": "dft", "energy_above_hull_meV_per_atom": 0, "magnetic_order": "none"}, "notes_on_the_results": {"notes": ["Spin–orbit coupling takes much of HSE06's gap, so this spectrum, which lacks it, may be far from the real one.", "Every transition is moved up by 0.13 eV, which makes the least direct gap 1.05 eV, as in HSE06. That is also its band gap.", "The transition across r²SCAN+rVV10's least direct gap, at Γ, is forbidden or nearly so: its Kane energy 2|p|²/m is under 0.01 eV. The first transition at that point whose mean Kane energy is 1 eV or more lies 0.41 eV higher.", "Direct absorption that is under 1 per μm, but can still matter in a thick piece, begins at the least direct gap of 1.05 eV.", "Some polarisation reaches 1 per μm at 1.47 eV, and at 1.65 eV all of them do, a spread of 0.19 eV. By axis, it is first reached at 1.47 eV along a, 1.54 eV along b and 1.65 eV along c.", "Up to 8 eV, the mean ε₂, smoothed, has peaks of 19 at 3.1 eV and 13 at 4.2 eV.", "Light of 589 nm lies above the direct gap, so the index there is the real part of a complex one, which we haven't tested and which can change fast with the wavelength. The mean index rises by 0.2126 from 656 to 486 nm, for an Abbe number of 14.5, which doesn't count, since the crystal absorbs at or near those wavelengths.", "Sunlight (AM1.5G) offers 45.8 mA/cm² above the band gap of 1.05 eV, of which a film 500 nm thick on a mirror, with no reflection at its front, absorbs 31.1. With only the radiative loss of a perfect absorber with that gap, a film's efficiency would be 21.4%.", "Spin–orbit coupling, which is left out, narrows the least direct gap by 0.56 eV, and may move the onsets by as much. A solar cell's efficiency could be far from this one.", "Spin–orbit coupling may invert these bands, which would make this spectrum's edge false.", "The remaining notes are on the crystal's structure and ground state.", "Only estimates put some other structures of this formula higher, so one may still be lower. They rest partly on a stored DFT result in the DFT code's r²SCAN, shifted by a fit to the scale of the DFT code's r²SCAN+rVV10, and partly on a structure that a learned potential relaxed, and DFT didn't."]}, "run_times": {"this_property": ["HSE06 single point with band energies (12 atoms, 54 k-points, bands at 2 k-points): 25 s on 16 vCPUs (AMD EPYC).", "r²SCAN+rVV10 single point with independent-particle optics, 2 runs (12 atoms, 90 k-points): 51 s (1 k-point for the optics, 40 empty bands) and 9.1 min (81 empty bands) on 4 vCPUs.", "Together these used 46 vCPU-minutes."]}}